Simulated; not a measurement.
{"material": "monolayer SnS₂ on Mo(100)", "family": "contacts to monolayer semiconductors", "design": {"channel": "SnS2", "contact": "Mo", "face": "(100)"}, "system": "monolayer SnS₂ on Mo(100)", "channel": "SnS₂", "contact": "Mo", "contact_structure": "bcc", "contact_face": "(100)", "method": "One unstrained sheet on a slab of the contact, relaxed in r²SCAN+rVV10 by our DFT code, with 0.1 eV of Gaussian smearing, from a structure that the learned potential PET-MAD had chosen and relaxed. The free sheet's HSE06 band edges, with spin–orbit shifts from r²SCAN in VASP, are placed by the electrostatic potential at the sheet's innermost atoms. The values are the cells' weighted mean.", "check_against_measurements": {"summary": "Against published spectra of 18 monolayers on clean conductors (such as those of Bruix et al.), hole barriers were 0.20 eV off (root mean square, and 0.64 at worst), and the change from one channel to another 0.13 eV off, while three monolayer transistors' electron barriers (Xing et al. and Liu et al.) were 0.16 to 0.63 eV under the calculated ones. The change from one contact to another is much less sure: in those spectra it was 0.23 eV off, no better than predicting no change (0.20), and in devices, mostly of thicker flakes that were calculated as one sheet, it was 0.34 eV off against 0.42, a gain that rests on one laboratory's series, with only 5 of 14 large calculated changes measured at half their size or more. One more measured contact gave no result, as its relaxation didn't settle. A later comparison, with one spectrum each of MoSSe, WSSe, PtTe₂, phosphorene, arsenene and PbI₂ (such as that of Sakano et al.), was worse: their hole barriers were 0.38 eV off (0.73 for phosphorene), and a change of channel 0.41 eV, against 0.73 for predicting none. Beyond those, only the dichalcogenides of Mo and W, PtSe₂, InSe and GaSe were compared. The other properties, the metallic compounds and most of the other contacts weren't.", "properties": {"electron barrier": {"bar": "missed, with an error of 0.23 eV in a change of contact in spectra, against 0.20 for predicting no change, though it met the bar in devices and, over all the spectra, for a change of channel", "least_change_taken_as_resolved": "0.45 eV"}, "hole barrier": {"bar": "missed, with an error of 0.23 eV in a change of contact in spectra, against 0.20 for predicting no change, though it met the bar in devices and, over all the spectra, for a change of channel", "least_change_taken_as_resolved": "0.45 eV"}}, "failed": {"a barrier's change between two contacts, against spectra": "an error in a change of 0.23 eV, against a bar of 0.40 and 0.20 for predicting no change, though it beat that against devices"}}, "limits": "This is an ideal, clean and static contact to an undoped sheet, unlike a metal that is evaporated straight onto one. The free sheet's edges are moved rigidly, which leaves out the contact's screening of the gap and the mixing of their states. Barriers read from transistors can be far lower. Only pure Fe, Co and Ni have spin, and no charge density wave is looked for, though a contact's free top layer can relax into one. The sheet can shift one thin slab's work function by up to about 0.3 eV.", "caution": "Some of these results are doubtful; see the notes after them.", "definitions": "The electron barrier is the sheet's conduction edge less the Fermi level, and the hole barrier the Fermi level less its valence edge. The spacing is between the two facing planes of atoms. The work of separation parts the two without letting either relax.", "free_sheet": {"structure": "1T", "lattice_A": [3.655, 3.655], "ionisation_energy_eV": 7.399, "electron_affinity_eV": 4.935}, "values": {"electron_barrier_eV": 0.609, "hole_barrier_eV": 1.854, "work_function_of_slab_underside_eV": 3.893, "vacuum_level_change_on_adding_sheet_eV": 1.75, "rigid_work_of_separation_J_per_m2": 7.917, "spacing_between_outer_planes_A": 1.306}, "cells": [{"contact_thickness": "6 planes", "contact_strains": [0.0174, 0.0069], "area_A2": 80.99, "weight": 0.5, "values": {"electron_barrier_eV": 0.604, "hole_barrier_eV": 1.86, "work_function_of_slab_underside_eV": 3.882, "vacuum_level_change_on_adding_sheet_eV": 1.752, "rigid_work_of_separation_J_per_m2": 7.811, "spacing_between_outer_planes_A": 1.33}, "largest_force_eV_per_A": 0.029, "structure_from_learned_potential": {"cell_A": [[-0.0, 6.331, 0.0], [-12.793, -3.165, 0.0], [0.0, 0.0, 28.088]], "symbols": ["Sn", "S", "S", "Sn", "S", "S", "Sn", "S", "S", "Sn", "S", "S", "Sn", "S", "S", "Sn", "S", "S", "Sn", "S", "S", "Mo", "Mo", "Mo", "Mo", "Mo", "Mo", "Mo", "Mo", "Mo", "Mo", "Mo", "Mo", "Mo", "Mo", "Mo", "Mo", "Mo", "Mo", "Mo", "Mo", "Mo", "Mo", "Mo", "Mo", "Mo", "Mo", "Mo", "Mo", "Mo", "Mo", "Mo", "Mo", "Mo", "Mo", "Mo", "Mo", "Mo", "Mo", "Mo", "Mo", "Mo", "Mo", "Mo", "Mo", "Mo", "Mo", "Mo", "Mo"], "positions_A": [[-12.279, 1.364, 18.799], [-12.674, 3.536, 20.101], [-11.126, 1.582, 15.646], [-8.856, 1.47, 19.628], [-8.975, 3.566, 21.084], [-7.804, 1.582, 15.772], [-10.494, 4.636, 19.246], [-10.894, 6.698, 20.755], [-8.181, 4.748, 15.778], [-5.497, 1.471, 19.246], [-5.101, 3.534, 20.755], [-3.412, 1.582, 16.508], [-7.134, 4.639, 19.626], [-7.018, 6.732, 21.088], [-4.858, 4.747, 15.645], [-1.601, 1.408, 18.471], [-1.599, 3.474, 19.849], [0.217, 1.581, 16.509], [-3.709, 4.528, 18.799], [-3.32, 6.7, 20.104], [-1.595, 4.751, 15.709], [0.034, 0.045, 14.661], [-3.228, 0.048, 14.66], [-6.456, -0.062, 14.612], [-9.531, 0.056, 14.608], [0.025, 3.103, 14.664], [-3.217, 3.103, 14.663], [-6.458, 3.227, 14.607], [-9.531, 3.11, 14.61], [-1.601, 4.749, 13.156], [-4.751, 4.747, 13.083], [-7.963, -1.581, 13.084], [-11.166, -1.584, 13.122], [-1.597, 1.583, 13.136], [-4.822, 1.583, 13.123], [-8.027, 1.583, 13.086], [-11.244, 1.579, 13.084], [-3.198, 3.166, 11.517], [-6.397, 3.166, 11.517], [-9.595, 3.166, 11.517], [0.0, 6.331, 11.517], [-3.198, 0.0, 11.517], [-6.397, 0.0, 11.517], [-9.595, 0.0, 11.517], [0.0, 3.166, 11.517], [-4.798, 1.583, 10.001], [-7.996, 1.583, 10.001], [-11.194, 1.583, 10.001], [-1.599, 4.748, 10.001], [-4.798, 4.748, 10.001], [-7.996, -1.583, 10.001], [-11.194, -1.583, 10.001], [-1.599, 1.583, 10.001], [-6.397, 0.0, 8.33], [-9.595, 0.0, 8.33], [0.0, 3.166, 8.33], [-3.198, 3.166, 8.33], [-6.397, 3.166, 8.33], [-9.595, 3.166, 8.33], [0.0, 0.0, 8.33], [-3.198, 0.0, 8.33], [-7.996, -1.583, 7.0], [-11.194, -1.583, 7.0], [-1.599, 1.583, 7.0], [-4.798, 1.583, 7.0], [-7.996, 1.583, 7.0], [-11.194, 1.583, 7.0], [-1.599, 4.748, 7.0], [-4.798, 4.748, 7.0]]}, "structure_after_dft": {"cell_A": [[-0.0, 6.331, 0.0], [-12.793, -3.165, 0.0], [0.0, 0.0, 28.088]], "symbols": ["Sn", "S", "S", "Sn", "S", "S", "Sn", "S", "S", "Sn", "S", "S", "Sn", "S", "S", "Sn", "S", "S", "Sn", "S", "S", "Mo", "Mo", "Mo", "Mo", "Mo", "Mo", "Mo", "Mo", "Mo", "Mo", "Mo", "Mo", "Mo", "Mo", "Mo", "Mo", "Mo", "Mo", "Mo", "Mo", "Mo", "Mo", "Mo", "Mo", "Mo", "Mo", "Mo", "Mo", "Mo", "Mo", "Mo", "Mo", "Mo", "Mo", "Mo", "Mo", "Mo", "Mo", "Mo", "Mo", "Mo", "Mo", "Mo", "Mo", "Mo", "Mo", "Mo", "Mo"], "positions_A": [[-12.343, 1.328, 18.673], [-12.648, 3.487, 20.013], [-11.134, 1.582, 15.695], [-8.845, 1.411, 19.378], [-8.934, 3.477, 20.87], [-7.758, 1.59, 15.799], [-10.487, 4.523, 19.01], [-10.858, 6.606, 20.505], [-8.234, 4.756, 15.8], [-5.507, 1.355, 19.009], [-5.135, 3.439, 20.501], [-3.417, 1.602, 16.56], [-7.148, 4.579, 19.376], [-7.058, 6.642, 20.873], [-4.858, 4.747, 15.696], [-1.599, 1.368, 18.432], [-1.6, 3.425, 19.824], [0.219, 1.602, 16.56], [-3.649, 4.493, 18.671], [-3.345, 6.652, 20.012], [-1.6, 4.782, 15.767], [0.035, 0.058, 14.676], [-3.237, 0.056, 14.677], [-6.454, -0.093, 14.629], [-9.549, 0.088, 14.627], [0.019, 3.122, 14.678], [-3.216, 3.12, 14.677], [-6.444, 3.254, 14.627], [-9.538, 3.074, 14.629], [-1.6, 4.755, 13.18], [-4.754, 4.755, 13.114], [-7.96, -1.584, 13.107], [-11.162, -1.576, 13.129], [-1.599, 1.585, 13.152], [-4.83, 1.589, 13.129], [-8.033, 1.581, 13.108], [-11.238, 1.59, 13.114], [-3.198, 3.166, 11.552], [-6.397, 3.166, 11.552], [-9.595, 3.166, 11.552], [0.0, 6.331, 11.552], [-3.198, 0.0, 11.552], [-6.397, 0.0, 11.552], [-9.595, 0.0, 11.552], [0.0, 3.166, 11.552], [-4.798, 1.583, 10.053], [-7.996, 1.583, 10.053], [-11.194, 1.583, 10.053], [-1.599, 4.748, 10.053], [-4.798, 4.748, 10.053], [-7.996, -1.583, 10.053], [-11.194, -1.583, 10.053], [-1.599, 1.583, 10.053], [-6.397, 0.0, 8.403], [-9.595, 0.0, 8.403], [0.0, 3.166, 8.403], [-3.198, 3.166, 8.403], [-6.397, 3.166, 8.403], [-9.595, 3.166, 8.403], [0.0, 0.0, 8.403], [-3.198, 0.0, 8.403], [-7.996, -1.583, 7.07], [-11.194, -1.583, 7.07], [-1.599, 1.583, 7.07], [-4.798, 1.583, 7.07], [-7.996, 1.583, 7.07], [-11.194, 1.583, 7.07], [-1.599, 4.748, 7.07], [-4.798, 4.748, 7.07]]}}, {"contact_thickness": "7 planes", "contact_strains": [0.0174, 0.0069], "area_A2": 80.99, "weight": 0.5, "values": {"electron_barrier_eV": 0.615, "hole_barrier_eV": 1.849, "work_function_of_slab_underside_eV": 3.904, "vacuum_level_change_on_adding_sheet_eV": 1.747, "rigid_work_of_separation_J_per_m2": 8.023, "spacing_between_outer_planes_A": 1.281}, "largest_force_eV_per_A": 0.04, "structure_from_learned_potential": {"cell_A": [[-0.0, 6.331, 0.0], [-12.793, -3.165, 0.0], [0.0, 0.0, 29.653]], "symbols": ["Sn", "S", "S", "Sn", "S", "S", "Sn", "S", "S", "Sn", "S", "S", "Sn", "S", "S", "Sn", "S", "S", "Sn", "S", "S", "Mo", "Mo", "Mo", "Mo", "Mo", "Mo", "Mo", "Mo", "Mo", "Mo", "Mo", "Mo", "Mo", "Mo", "Mo", "Mo", "Mo", "Mo", "Mo", "Mo", "Mo", "Mo", "Mo", "Mo", "Mo", "Mo", "Mo", "Mo", "Mo", "Mo", "Mo", "Mo", "Mo", "Mo", "Mo", "Mo", "Mo", "Mo", "Mo", "Mo", "Mo", "Mo", "Mo", "Mo", "Mo", "Mo", "Mo", "Mo", "Mo", "Mo", "Mo", "Mo", "Mo", "Mo", "Mo", "Mo"], "positions_A": [[-12.299, 1.376, 20.37], [-12.684, 3.542, 21.688], [-11.127, 1.585, 17.216], [-8.866, 1.482, 21.191], [-8.988, 3.574, 22.653], [-7.81, 1.583, 17.345], [-10.511, 4.641, 20.819], [-10.904, 6.709, 22.319], [-8.177, 4.751, 17.349], [-5.504, 1.478, 20.816], [-5.116, 3.544, 22.321], [-3.418, 1.584, 18.075], [-7.15, 4.648, 21.191], [-7.03, 6.742, 22.652], [-4.857, 4.748, 17.213], [-1.611, 1.412, 20.058], [-1.613, 3.484, 21.43], [0.213, 1.585, 18.078], [-3.718, 4.54, 20.371], [-3.335, 6.706, 21.686], [-1.596, 4.756, 17.275], [0.034, 0.049, 16.24], [-3.229, 0.049, 16.238], [-6.461, -0.061, 16.19], [-9.529, 0.058, 16.185], [0.024, 3.108, 16.243], [-3.218, 3.107, 16.242], [-6.46, 3.226, 16.185], [-9.526, 3.11, 16.187], [-1.601, 4.751, 14.709], [-4.751, 4.749, 14.638], [-7.962, -1.581, 14.639], [-11.167, -1.582, 14.675], [-1.598, 1.585, 14.694], [-4.823, 1.585, 14.676], [-8.028, 1.584, 14.64], [-11.244, 1.582, 14.64], [-3.198, 3.166, 13.113], [-6.397, 3.166, 13.113], [-9.595, 3.166, 13.113], [0.0, 6.331, 13.113], [-3.198, 0.0, 13.113], [-6.397, 0.0, 13.113], [-9.595, 0.0, 13.113], [0.0, 3.166, 13.113], [-4.798, 1.583, 11.522], [-7.996, 1.583, 11.522], [-11.194, 1.583, 11.522], [-1.599, 4.748, 11.522], [-4.798, 4.748, 11.522], [-7.996, -1.583, 11.522], [-11.194, -1.583, 11.522], [-1.599, 1.583, 11.522], [-6.397, 0.0, 9.99], [-9.595, 0.0, 9.99], [0.0, 3.166, 9.99], [-3.198, 3.166, 9.99], [-6.397, 3.166, 9.99], [-9.595, 3.166, 9.99], [0.0, 0.0, 9.99], [-3.198, 0.0, 9.99], [-7.996, -1.583, 8.332], [-11.194, -1.583, 8.332], [-1.599, 1.583, 8.332], [-4.798, 1.583, 8.332], [-7.996, 1.583, 8.332], [-11.194, 1.583, 8.332], [-1.599, 4.748, 8.332], [-4.798, 4.748, 8.332], [-9.595, 3.166, 7.0], [0.0, 6.331, 7.0], [-3.198, 0.0, 7.0], [-6.397, 0.0, 7.0], [-9.595, 0.0, 7.0], [0.0, 3.166, 7.0], [-3.198, 3.166, 7.0], [-6.397, 3.166, 7.0]]}, "structure_after_dft": {"cell_A": [[-0.0, 6.331, 0.0], [-12.793, -3.165, 0.0], [0.0, 0.0, 29.653]], "symbols": ["Sn", "S", "S", "Sn", "S", "S", "Sn", "S", "S", "Sn", "S", "S", "Sn", "S", "S", "Sn", "S", "S", "Sn", "S", "S", "Mo", "Mo", "Mo", "Mo", "Mo", "Mo", "Mo", "Mo", "Mo", "Mo", "Mo", "Mo", "Mo", "Mo", "Mo", "Mo", "Mo", "Mo", "Mo", "Mo", "Mo", "Mo", "Mo", "Mo", "Mo", "Mo", "Mo", "Mo", "Mo", "Mo", "Mo", "Mo", "Mo", "Mo", "Mo", "Mo", "Mo", "Mo", "Mo", "Mo", "Mo", "Mo", "Mo", "Mo", "Mo", "Mo", "Mo", "Mo", "Mo", "Mo", "Mo", "Mo", "Mo", "Mo", "Mo", "Mo"], "positions_A": [[-12.339, 1.154, 20.242], [-12.633, 3.268, 21.695], [-11.113, 1.567, 17.076], [-8.813, 1.179, 20.959], [-8.956, 3.228, 22.482], [-7.824, 1.588, 17.277], [-10.5, 4.259, 20.613], [-10.845, 6.378, 22.046], [-8.184, 4.763, 17.67], [-5.489, 1.116, 20.624], [-5.106, 3.198, 22.107], [-3.357, 1.573, 18.24], [-7.14, 4.338, 21.028], [-7.047, 6.423, 22.494], [-4.795, 4.733, 17.116], [-1.586, 1.162, 20.163], [-1.588, 3.276, 21.446], [0.172, 1.566, 18.194], [-3.654, 4.302, 20.267], [-3.352, 6.438, 21.68], [-1.589, 4.8, 17.214], [0.061, 0.138, 16.266], [-3.223, 0.202, 16.266], [-6.577, -0.192, 16.244], [-9.498, -0.128, 16.244], [-0.033, 3.004, 16.281], [-3.119, 2.939, 16.285], [-6.584, 3.347, 16.23], [-9.501, 3.287, 16.26], [-1.596, 4.759, 14.672], [-4.76, 4.746, 14.625], [-7.968, -1.587, 14.561], [-11.159, -1.583, 14.64], [-1.592, 1.583, 14.662], [-4.826, 1.584, 14.656], [-8.027, 1.583, 14.654], [-11.228, 1.578, 14.6], [-3.198, 3.166, 13.128], [-6.397, 3.166, 13.128], [-9.595, 3.166, 13.128], [0.0, 6.331, 13.128], [-3.198, 0.0, 13.128], [-6.397, 0.0, 13.128], [-9.595, 0.0, 13.128], [0.0, 3.166, 13.128], [-4.798, 1.583, 11.542], [-7.996, 1.583, 11.542], [-11.194, 1.583, 11.542], [-1.599, 4.748, 11.542], [-4.798, 4.748, 11.542], [-7.996, -1.583, 11.542], [-11.194, -1.583, 11.542], [-1.599, 1.583, 11.542], [-6.397, 0.0, 10.015], [-9.595, 0.0, 10.015], [0.0, 3.166, 10.015], [-3.198, 3.166, 10.015], [-6.397, 3.166, 10.015], [-9.595, 3.166, 10.015], [0.0, 0.0, 10.015], [-3.198, 0.0, 10.015], [-7.996, -1.583, 8.392], [-11.194, -1.583, 8.392], [-1.599, 1.583, 8.392], [-4.798, 1.583, 8.392], [-7.996, 1.583, 8.392], [-11.194, 1.583, 8.392], [-1.599, 4.748, 8.392], [-4.798, 4.748, 8.392], [-9.595, 3.166, 7.047], [0.0, 6.331, 7.047], [-3.198, 0.0, 7.047], [-6.397, 0.0, 7.047], [-9.595, 0.0, 7.047], [0.0, 3.166, 7.047], [-3.198, 3.166, 7.047], [-6.397, 3.166, 7.047]]}}], "notes_on_the_results": {"notes": ["in the first cell, the atoms of the sheet's lowest plane lie from 1.04 to 1.91 Å over the contact's top plane, and the barriers are means over places that differ by up to 0.46 eV", "in the second cell, the atoms of the sheet's lowest plane lie from 0.82 to 1.98 Å over the contact's top plane, and the barriers are means over places that differ by up to 0.49 eV", "a bond in the sheet has changed by over 10%, so the barriers only say where the free sheet's edges would lie"]}, "run_times": ["starting structure from the learned potential PET-MAD, 2 runs (69 to 77 atoms): 49 to 69 s each on 16 vCPUs (AMD EPYC, Intel Xeon).", "r²SCAN+rVV10 relaxation in our DFT code, 2 runs (69 to 77 atoms): 693 to 1,375 s each on 16 vCPUs (AMD EPYC, Intel Xeon).", "r²SCAN+rVV10 single point in our DFT code, 2 runs (69 to 77 atoms): 99 to 192 s each on 60 vCPUs (AMD EPYC, Intel Xeon).", "r²SCAN+rVV10 single points on the whole and its two parts in our DFT code, 2 runs (69 to 77 atoms): 205 to 235 s each on 16 vCPUs (AMD EPYC)."]}